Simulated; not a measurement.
{"formula": "Dy2S3", "space_group": "Pnma", "property": "the gap and the moments in a hybrid functional", "method": {"name": "a hybrid functional, starting from the crystal as relaxed in r²SCAN", "program": "dft", "settings": {"hybrid": "B3LYP"}, "run_in": "B3LYP", "as_run": ["The DFT code calculated the crystal as relaxed in r²SCAN, with no atom moved, in B3LYP, which has 20% exact exchange at every range, with parameters fitted to molecules."], "in_general": "Bands and any moments are made self-consistent in the hybrid from the ground state's magnetic order, with atoms held and without spin–orbit coupling. The less a crystal screens, the more exact exchange it needs. In our tests against 125 nonmagnetic solids' measured gaps, HSE06 was mostly nearer where PBE0 gave under 5 eV, which averaged 0.5 too wide. PBE0 was nearer above. Beyond 6.5 eV both fell short. The DFT code gives the levels and the moments, and our own scripts find the band edges among them.", "caveats": ["The 4f electrons of Dy are held in the core, so these bands lack their levels, some of which may really lie inside a gap.", "Our PAW files hold the 4f electrons of Dy in the core, as those of a trivalent ion, so its 4f moments and levels are left out unless a method treats that shell by name."]}, "notes": ["The DFT code calculated the crystal as relaxed in r²SCAN, with no atom moved, in B3LYP, which has 20% exact exchange at every range, with parameters fitted to molecules.", "The 4f electrons of Dy are held in the core, so these bands lack their levels, some of which may really lie inside a gap."], "values": {"band_gap_by_B3LYP_in_eV": 1.98}, "structure": {"cell": {"a": 7.303, "b": 3.876, "c": 15.158}, "sites": [["Dy", "4c", 0.1392, 0.25, 0.2049], ["Dy", "4c", 0.2661, 0.25, 0.9575], ["S", "4c", 0.0105, 0.25, 0.3927], ["S", "4c", 0.1521, 0.25, 0.7816], ["S", "4c", 0.377, 0.25, 0.5679]], "relaxed_in": "r²SCAN", "starting_structure": "a measured one from the Crystallography Open Database"}, "notes_on_the_results": {"notes": ["Band gap (B3LYP): 1.98 eV, indirect, from a point near k = (0.4, 0, 0) to Γ. The least direct gap is 2.01 eV, at Γ. r²SCAN's own gap is 1.03 eV, and its least direct gap is 1.07 eV. Here k is in the reciprocal axes of the conventional cell."]}, "run_times": {"this_calculation": ["B3LYP single point with band energies (20 atoms, 32 k-points, bands at 4 k-points): 3.6 min on 32 vCPUs (AMD EPYC)."]}}